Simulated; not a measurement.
{"material": "amorphous Al₇₅Si₂₅ oxynitride with 17% N", "family": "silicate glasses and oxynitrides", "design": {"base": "Al", "second": "Si", "second_percent": 25, "third": null, "third_percent": 0, "fourth": null, "fourth_percent": 0, "nitrogen": 17}, "nominal_atomic_percent": {"Al": 30.03, "N": 10.19, "O": 49.77, "Si": 10.01}, "method": "One cell of this glass, which learned potentials quenched from the melt and DFT then relaxed. One cell's values scatter about the glass's. Springs kept the hot anions from pairing. So fast a quench leaves more disorder than a real glass has, and the composition may really crystallise or unmix. VASP then calculated the cells in r²SCAN+rVV10 at one k-point, without spin. A cell counts as relaxed if no force is over 0.15 eV/Å. A learned potential proposes how the ions follow a strain or a field, and directions in which it slides are pinned. That can leave one cell's modulus a fifth too high. The moduli are Voigt's averages, an upper bound. Neighbours are counted within 1.32 times the cation's usual distance to its three nearest anions, and their means are over the cations. The mean bond length averages each kind of bond's median. The formation energy is from the elements' crystals and molecules, whose runs had their own cutoff and k-meshes, with no correction. The electrons' responses are plain r²SCAN's. The spectrum is of independent electrons on a finer mesh, with the empty bands raised by HSE06's shift. Tauc's line is fitted where α is 30,000 to 200,000 per cm, and no gap is given where it ends well below the cells' lowest transitions. The index is at 633 nm, from ε∞ in a finite field, with that spectrum's dispersion.", "check_against_measurements": {"summary": "Against measurements on dense films and bulk glasses of oxides and oxynitrides, this method's mean error, and its root-mean-square error in a change, were: density 1% low and 5% (45 cases); Young's modulus 18% low and 21% (29 cases); index 1% high and 3% (34 cases); dielectric constant κ 3% low and 37% (76 cases); Tauc gap 13% low and 23% (31 cases, and 1 with no value). Over amorphous materials of all sorts, they were 1% high and 2% for 50 bond lengths, and 1% high and 13% for 53 coordination numbers. No formation energy or thermal conductivity was compared.", "properties": {"density": {"bar": "met", "least_change_taken_as_resolved": "12%"}, "Young's modulus": {"bar": "missed, with an error in a change of 21% (23% among films), against a bar of 11% and 64% for predicting no change", "least_change_taken_as_resolved": "26%"}, "refractive index": {"bar": "missed, with an error in a change of 4.1% among films, against a bar of 3.5% and 19% for predicting no change", "least_change_taken_as_resolved": "7%"}, "dielectric constant κ": {"bar": "missed, with an error in a change of 37% (45% among films), against a bar of 15% and 90% for predicting no change", "least_change_taken_as_resolved": "57%"}, "Tauc gap": {"bar": "missed, with an error in a change of 23%, against a bar of 9% and 39% for predicting no change", "least_change_taken_as_resolved": "26%"}, "mean bond length": {"bar": "missed, with an error in a change of 2.7% among films, against a bar of 2% and 22% for predicting no change", "least_change_taken_as_resolved": "4%"}, "mean coordination number": {"bar": "missed, with an error in a change of 13% (15% among films), against a bar of 10% and 69% for predicting no change", "least_change_taken_as_resolved": "17%"}}}, "atoms_in_the_cell": {"Al": 30, "N": 10, "O": 50, "Si": 10}, "density_g_per_cm3": 3.017, "youngs_modulus_gpa": 167.459, "mean_coordination": 4.35, "mean_bond_length_angstrom": 1.787, "formation_energy_ev_per_atom": -2.791, "bulk_modulus_gpa": 115.228, "shear_modulus_gpa": 66.569, "failures": [], "structure_from_the_learned_potential": {"cubic_cell_side_angstrom": 10.394, "positions_angstrom": {"Al": [[4.722, 4.794, 1.756], [3.188, 6.2, 10.236], [5.519, 1.654, 2.619], [1.277, 10.121, 10.309], [4.476, 0.134, 0.107], [1.315, 4.397, 9.714], [7.596, 1.418, 0.154], [8.265, 6.917, 8.402], [1.685, 8.395, 3.545], [4.47, 8.026, 2.024], [8.707, 3.778, 8.705], [0.034, 8.88, 7.617], [9.204, 3.154, 5.84], [7.609, 8.434, 6.071], [3.421, 1.475, 7.891], [6.872, 6.554, 2.894], [8.2, 1.962, 3.209], [2.655, 0.234, 2.461], [1.918, 4.176, 5.38], [7.363, 5.157, 0.386], [5.453, 7.169, 8.066], [3.094, 8.665, 8.45], [3.773, 4.438, 7.615], [0.444, 7.274, 9.845], [5.531, 2.918, 9.855], [7.056, 9.331, 3.625], [5.071, 9.767, 6.472], [3.747, 1.987, 5.017], [0.379, 5.786, 6.977], [7.086, 8.541, 0.479]], "N": [[6.877, 7.975, 9.054], [5.584, 1.487, 0.666], [4.244, 8.139, 6.926], [0.067, 7.833, 2.998], [7.288, 6.804, 6.782], [9.706, 2.378, 9.56], [2.333, 5.778, 6.691], [7.835, 10.13, 10.038], [10.078, 7.185, 8.206], [0.968, 3.534, 0.934]], "O": [[7.941, 5.374, 9.156], [3.049, 4.694, 9.272], [8.789, 4.312, 0.918], [1.761, 8.529, 9.732], [6.129, 4.733, 5.365], [8.49, 8.588, 4.579], [1.784, 2.053, 8.248], [4.0, 0.787, 6.313], [0.09, 4.586, 8.435], [8.073, 8.945, 2.082], [5.409, 5.321, 7.723], [6.32, 9.391, 5.311], [1.453, 10.165, 3.891], [8.597, 9.307, 7.326], [6.187, 10.275, 7.741], [3.976, 6.379, 1.44], [4.041, 7.328, 9.256], [2.67, 7.6, 4.672], [3.564, 3.52, 1.788], [8.874, 1.848, 1.54], [5.26, 9.057, 0.81], [5.821, 5.144, 3.075], [5.679, 4.493, 0.309], [0.18, 4.282, 5.824], [7.241, 2.8, 9.409], [0.247, 9.917, 1.299], [5.167, 2.707, 4.222], [1.457, 6.055, 0.089], [6.954, 0.65, 3.248], [4.026, 0.857, 3.345], [3.44, 3.482, 6.136], [4.469, 2.771, 8.455], [1.907, 4.287, 3.61], [1.62, 1.815, 2.653], [8.039, 4.092, 7.013], [0.372, 10.391, 8.676], [9.724, 1.894, 6.973], [6.785, 3.025, 2.552], [8.327, 6.185, 3.73], [3.707, 10.322, 8.838], [10.221, 6.924, 5.593], [7.914, 3.145, 4.58], [1.78, 8.577, 7.072], [5.856, 7.983, 3.17], [7.005, 6.712, 1.145], [9.765, 1.647, 4.173], [1.874, 2.053, 5.131], [2.759, 0.417, 0.686], [2.946, 8.818, 2.364], [9.49, 7.747, 0.412]], "Si": [[6.396, 3.792, 4.051], [9.682, 8.667, 1.732], [9.763, 3.026, 0.741], [0.194, 1.657, 8.314], [6.799, 5.2, 6.709], [0.924, 1.302, 4.082], [9.454, 7.237, 4.223], [7.372, 9.584, 8.562], [2.785, 7.391, 6.24], [2.008, 3.426, 2.256]]}}, "structure_relaxed_by_dft": {"cubic_cell_side_angstrom": 10.377, "positions_angstrom": {"Al": [[4.711, 4.79, 1.758], [3.186, 6.191, 10.216], [5.5, 1.658, 2.612], [1.277, 10.104, 10.292], [4.468, 0.137, 0.101], [1.312, 4.383, 9.697], [7.559, 1.418, 0.17], [8.257, 6.914, 8.392], [1.678, 8.373, 3.543], [4.455, 8.018, 2.021], [8.693, 3.776, 8.696], [0.049, 8.864, 7.606], [9.192, 3.139, 5.82], [7.604, 8.427, 6.061], [3.42, 1.479, 7.866], [6.857, 6.55, 2.893], [8.179, 1.972, 3.203], [2.634, 0.234, 2.455], [1.921, 4.155, 5.38], [7.353, 5.154, 0.385], [5.452, 7.16, 8.051], [3.09, 8.651, 8.425], [3.766, 4.427, 7.605], [0.442, 7.255, 9.833], [5.52, 2.924, 9.839], [7.045, 9.323, 3.618], [5.067, 9.759, 6.455], [3.738, 1.978, 5.002], [0.387, 5.772, 6.963], [7.074, 8.529, 0.48]], "N": [[6.866, 7.968, 9.043], [5.578, 1.49, 0.664], [4.246, 8.128, 6.904], [0.067, 7.797, 2.982], [7.271, 6.796, 6.774], [9.701, 2.376, 9.536], [2.341, 5.76, 6.685], [7.827, 10.121, 10.035], [10.071, 7.168, 8.188], [0.972, 3.52, 0.932]], "O": [[7.925, 5.373, 9.137], [3.042, 4.68, 9.259], [8.78, 4.309, 0.908], [1.752, 8.513, 9.7], [6.1, 4.722, 5.372], [8.48, 8.564, 4.564], [1.786, 2.059, 8.219], [3.992, 0.783, 6.298], [0.09, 4.58, 8.419], [8.055, 8.925, 2.083], [5.398, 5.315, 7.722], [6.317, 9.38, 5.298], [1.432, 10.137, 3.905], [8.599, 9.292, 7.317], [6.186, 10.262, 7.72], [3.971, 6.375, 1.437], [4.033, 7.318, 9.234], [2.678, 7.571, 4.653], [3.563, 3.509, 1.788], [8.853, 1.846, 1.539], [5.247, 9.046, 0.807], [5.8, 5.147, 3.082], [5.67, 4.496, 0.311], [0.185, 4.268, 5.816], [7.233, 2.802, 9.405], [0.252, 9.903, 1.304], [5.154, 2.704, 4.216], [1.456, 6.038, 0.094], [6.939, 0.654, 3.234], [4.009, 0.859, 3.337], [3.44, 3.462, 6.134], [4.47, 2.767, 8.439], [1.907, 4.276, 3.611], [1.606, 1.806, 2.654], [8.032, 4.079, 7.002], [0.381, 10.375, 8.661], [9.708, 1.872, 6.945], [6.765, 3.031, 2.544], [8.305, 6.159, 3.729], [3.7, 10.309, 8.816], [10.214, 6.9, 5.581], [7.899, 3.16, 4.571], [1.781, 8.568, 7.045], [5.837, 7.978, 3.167], [6.995, 6.707, 1.146], [9.734, 1.655, 4.179], [1.866, 2.049, 5.13], [2.752, 0.419, 0.684], [2.929, 8.807, 2.355], [9.468, 7.732, 0.408]], "Si": [[6.378, 3.797, 4.05], [9.666, 8.65, 1.73], [9.75, 3.014, 0.735], [0.195, 1.655, 8.289], [6.788, 5.188, 6.709], [0.91, 1.297, 4.085], [9.445, 7.208, 4.212], [7.368, 9.579, 8.558], [2.797, 7.366, 6.223], [2.003, 3.418, 2.252]]}}, "run_times": ["melt and quench on the learned potential PET-MAD-S 1.6 (with VASP's single points, to correct its pressure), 6 runs (100 to 102 atoms): 5,448 to 8,286 s each on 4 vCPUs (AMD EPYC).", "r²SCAN+rVV10 relaxation in VASP, 6 runs (100 to 102 atoms): 187 to 441 s each on 16 vCPUs (AMD EPYC, Intel Xeon).", "r²SCAN response to a field in VASP, 4 runs (100 to 102 atoms): 436 to 1,079 s each on 16 vCPUs (AMD EPYC, Intel Xeon).", "r²SCAN+rVV10 force constants in VASP, 4 runs (100 to 102 atoms): 315 to 1,217 s each on 16 vCPUs (AMD EPYC, Intel Xeon).", "r²SCAN+rVV10 elastic constants in VASP, 5 runs (100 to 102 atoms): 528 to 846 s each on 16 vCPUs (AMD EPYC).", "HSE06 levels in VASP, 4 runs (100 to 102 atoms): 72 to 159 s each on 16 vCPUs (AMD EPYC, Intel Xeon).", "r²SCAN optical spectrum in VASP, 4 runs (100 to 102 atoms): 304 to 514 s each on 16 vCPUs (AMD EPYC).", "r²SCAN+rVV10 elastic constants in VASP, with no result: 695 s on 16 vCPUs (AMD EPYC)."]}